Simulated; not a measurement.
{"formula": "C10H8I3InO2", "space_group": "P-1", "property": "Bader charges", "method": {"name": "r²SCAN+rVV10, with Bader's analysis of the density", "program": "our DFT code", "known_error": "In our tests on over 100 crystals, our DFT code's and VASP's mean charges of an element differed by 0.01 e in the median, and by about 0.3 e at most, in perchlorates, where our DFT code's match a calculation with all the electrons."}, "notes": ["Sites are numbered by element in the order of the structure's list, and are given only where an element's atoms differ by 0.05 e or more.", "A Bader charge is not an oxidation state: in a salt it's usually smaller, and in an alloy it also counts how the atoms share the space.", "Our own script averages the atoms' charges, and gives any maximum of the density on a bond between two like atoms of a non-metal or metalloid to those atoms.", "The values leave out spin–orbit coupling.", "The remaining notes are on the crystal's structure and ground state.", "In a crystal of molecules, the gap in r²SCAN+rVV10 was typically 35 to 45% narrower than by G₀W₀ in our tests.", "With spin–orbit coupling a gap in r²SCAN+rVV10 is usually too narrow, so it needn't be nearer the real one than the gap without."], "values": {"mean_charges_e": {"In": 1.22, "H": 0.1, "C": 0.18, "O": -1.17, "I": -0.5}, "charges_of_unlike_sites_e": {"H1": 0.08, "H2": 0.08, "H3": 0.09, "H4": 0.14, "H5": 0.11, "H6": 0.08, "H7": 0.08, "H8": 0.11, "C1": -0.02, "C2": -0.04, "C3": -0.17, "C4": 0.01, "C5": -0.02, "C6": 0.04, "C7": 0.31, "C8": -0.02, "C9": 1.41, "C10": 0.35}, "mean_basin_volumes_Å3": {"In": 20.2, "H": 6.7, "C": 10.2, "O": 13.5, "I": 54.8}}, "structure": {"cell": {"a": 7.143, "b": 10.695, "c": 10.956, "alpha": 69.86, "beta": 74.16, "gamma": 78.38}, "sites": [["In", "2i", 0.0775, 0.2704, 0.2987], ["H", "2i", 0.1199, 0.2685, 0.0271], ["H", "2i", 0.1189, 0.219, 0.8259], ["H", "2i", 0.2311, 0.9901, 0.8048], ["H", "2i", 0.3222, -0.0116, 0.4386], ["H", "2i", 0.3449, 0.8083, 0.9905], ["H", "2i", 0.3537, 0.6104, 0.421], ["H", "2i", 0.3949, 0.3597, 0.6458], ["H", "2i", 0.4901, 0.4779, 0.6899], ["C", "2i", 0.1689, 0.1675, 0.021], ["C", "2i", 0.1698, 0.1393, 0.907], ["C", "2i", 0.234, 0.0904, 0.2492], ["C", "2i", 0.2318, 0.0668, 0.1282], ["C", "2i", 0.2327, 0.0104, 0.8949], ["C", "2i", 0.2962, 0.9366, 0.1145], ["C", "2i", 0.3083, 0.9896, 0.3424], ["C", "2i", 0.2956, 0.9086, 0.9983], ["C", "2i", 0.3654, 0.837, 0.2222], ["C", "2i", 0.4774, 0.6145, 0.336], ["O", "2i", 0.3789, 0.8638, 0.3268], ["O", "2i", 0.4222, 0.7158, 0.2189], ["I", "2i", 0.1017, 0.2464, 0.5524], ["I", "2i", 0.1886, 0.5085, 0.1277], ["I", "2i", 0.3046, 0.7463, 0.6994]], "relaxed_in": "r²SCAN+rVV10", "starting_structure": "a measured one from the Crystallography Open Database"}, "ground_state": {"method": "r²SCAN+rVV10", "program": "our DFT code", "energy_above_hull_meV_per_atom": 225, "magnetic_order": "none"}, "notes_on_the_results": {"notes": ["The basins leave out 2% of the cell, where the density is under 0.001 electrons per bohr³."]}, "run_times": {"this_property": ["Our DFT code, r²SCAN+rVV10 single point with Bader charges (48 atoms, 60 k-points): 43 s on 16 vCPUs (Intel Xeon)."]}}